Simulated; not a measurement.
{"formula": "YbAgF4", "space_group": "I4/mcm", "property": "relaxed structure and formation energy", "method": {"name": "r²SCAN", "program": "our DFT code", "known_error": "On oxides and halides in our tests, it missed measured formation enthalpies by 0.07 eV per atom and volumes by 1% on average. Its competing phases and elements may have used any of our builds. Put on one zero, their energies agreed within 0.13 meV per atom in nine of ten, but about one magnetic run in fifty ended in another state."}, "notes": ["The values with spin–orbit coupling rest on a further run, with no atom moved and the spins started along c. All the others leave it out. In our tests on six compounds, our DFT code and VASP differed by 0.01 eV per atom on average in the coupling's effect on the formation energy.", "The hull is built from a list of measured and predicted phases of these elements, in the same method. Most of those were relaxed by a learned potential and then loosely by DFT, which in a few left the potential's cell as it was.", "In our tests the cohesive energies of 22 transition metals missed by 0.4 eV per atom on average, and a compound carries its elements' errors in proportion.", "The formation energy is relative to fcc Ag, fcc Yb and F₂ molecules.", "Our list of phases has no other structure of this formula, so none was compared.", "r²SCAN binds trivalent Yb too weakly, by about 0.6 eV for each Yb atom beyond its usual error, and divalent YbCl₂ by 0.4, in our tests against measurement. It also puts Yb's filled 4f levels too high, which narrows the gap of a compound of divalent Yb or closes it.", "Beside the open 4f shell of trivalent Ce, Eu or Yb, the gap in r²SCAN usually opens at the 4f levels, and was 4 to 8 times too narrow in our tests on five oxides.", "r²SCAN can choose the wrong magnetic order, or give one to a crystal that really has none."], "caution": "Some of these results are doubtful; see the notes after them.", "structure": {"cell": {"a": 5.292, "c": 11.94}, "sites": [["Ag", "4d", 0, 0.5, 0], ["Yb", "4a", 0, 0, 0.25], ["F", "16l", 0.2094, 0.7094, 0.1479]], "relaxed_in": "r²SCAN", "before_relaxation": {"source": "a guess, made by putting other elements into another crystal's structure, and relaxing or resizing it with learned potentials", "space_group": "I4/mcm", "cell": {"a": 5.245, "c": 12.068}, "sites": [["Ag", "4d", 0, 0.5, 0], ["Yb", "4a", 0, 0, 0.25], ["F", "16l", 0.2056, 0.7056, 0.1489]]}}, "values": {"formation_energy_eV_per_atom": -3.135, "energy_above_hull_meV_per_atom": 0, "cohesive_energy_eV_per_atom": 4.54, "band_gap_eV": 0.44, "gap_is_direct": false, "least_direct_gap_eV": 0.46, "density_g_per_cm3": 7.09, "volume_Å3_per_atom": 13.93, "magnetic_order": "antiferromagnetic", "kind_of_order_is_decided_in_this_method": false, "net_moment_μB_per_formula_unit": 0.0, "formation_energy_with_spin_orbit_eV_per_atom": -3.151, "band_gap_with_spin_orbit_eV": 0.44, "dimensions_of_bonding": 3, "is_polar": false, "nearest_neighbours_Å": {"Yb–F": 2.25, "Ag–F": 2.36}, "neighbours": {"Ag": "8 F (4 at 2.36 and 4 at 2.80 Å)", "Yb": "8 F at 2.25 Å", "F": "2 Yb at 2.25 Å and 2 Ag at 2.36 and 2.80 Å"}, "shortest_distances_of_other_pairs_Å": {"Ag–Ag": 3.74, "Yb–Yb": 3.74, "Ag–Yb": 3.99}, "lowest_mixture_of_other_formulas": [{"formula": "YbF3", "space_group": "Pnma", "share_of_atoms": 0.667, "formation_energy_eV_per_atom": -4.123, "structure_is_from": "the Materials Project"}, {"formula": "AgF", "space_group": "P6_3/mmc", "share_of_atoms": 0.333, "formation_energy_eV_per_atom": -1.159, "structure_is_from": "our own calculations"}], "energy_above_that_mixture_meV_per_atom": 0}, "notes_on_the_results": {"notes": ["DFT reaches this structure both by itself and after a learned potential has taken the relaxation's first steps. No distortion of lower symmetry was looked for, except any that an order of spins or orbitals brings, so the crystal may be unstable against one.", "The lowest orders that were compared lie within 1 meV per magnetic atom of each other, so in this method the crystal would order only below about 10 K, if at all, unless other pairs of spins couple more strongly.", "Through its 8 F, Ag shares edges with 4 Ag and 8 Yb. Through its 8 F, Yb shares edges with 8 Ag and 4 Yb.", "The AgF in the mixture lies 20 meV per atom below a measured form, which is in space group Fm-3m (COD 9008598).", "The relaxed crystal is itself among the listed phases, one built by analogy with a form of SrCuF₄.", "The magnetic order is undecided, since the lowest states are too close to rank with confidence.", "The gap depends on the order: in r²SCAN and on the same k-points, another state, with a net moment of 1.0 μB per formula unit, has a gap that is 0.07 eV narrower.", "The band gap is indirect, from the zone-boundary point k = (0.5, 0.5, 0) to a point near k = (0.29, 0, 0). The least direct gap lies at the zone-boundary point k = (0, 0, 1). Here k is in the reciprocal axes of the conventional cell.", "Spin–orbit coupling changes the gap by at most a third, and on average narrows the direct gaps by under a third of the least one, so the bands are taken not to be inverted by it."]}, "run_times": {"relaxation_and_ground_state": ["The learned potential PET-MAD, first guess at the structure, which DFT may not use (12 atoms): 18 s on 4 vCPUs (AMD EPYC).", "Our DFT code, r²SCAN single point, 12 runs: from 7 s (12 atoms, 147 k-points, light settings) to 28 s (24 atoms, 64 k-points, spin-polarised, light settings) on 4 vCPUs, summing to 3.6 min.", "Our DFT code, r²SCAN single point, 3 runs (24 atoms, 64 k-points, spin-polarised, light settings): 12 to 16 s each on 16 vCPUs (AMD EPYC), summing to 40 s.", "Our DFT code, r²SCAN relaxation (12 atoms, 245 k-points, spin-polarised, 7 steps): 16 s on 16 vCPUs (AMD EPYC).", "Our DFT code, r²SCAN relaxation (12 atoms, 75 k-points, spin-polarised, 4 steps): 11 s on 4 vCPUs (AMD EPYC).", "Our DFT code, r²SCAN single point with band energies (12 atoms, 245 k-points, bands at 92 k-points, spin-polarised): 19 s on 16 vCPUs (AMD EPYC).", "Our DFT code, r²SCAN single point with band energies, 2 runs (12 atoms, spin-polarised): 15 s (75 k-points, bands at 11 k-points) and 32 s (245 k-points, bands at 18 k-points) on 4 vCPUs (AMD EPYC).", "Our DFT code, r²SCAN+SOC single point with band energies, 2 runs (12 atoms, 75 k-points): 15 s (bands at 11 k-points) and 20 s (with a search for the band edges over many further k-points) on 16 vCPUs.", "Together these used 49 vCPU-minutes."]}}